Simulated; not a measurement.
{"formula": "Fe(NH3)2PO4", "space_group": "Pnma", "property": "band gap", "method": {"name": "HSE06, without phonons or spin–orbit coupling", "program": "dft", "known_error": "In our tests on 44 magnetic insulators of 3d metals, HSE06 missed the measured gap, mostly an edge of absorption, by 0.7 eV on average, and was usually too wide."}, "notes": ["Whether the gap is direct is judged in the zone of the magnetic cell, which is twice as large as the crystal's primitive cell and folds its bands.", "Excitations within a partly filled d shell can absorb light far below this gap.", "The remaining notes are on the crystal's structure and ground state.", "r²SCAN+U can choose the wrong magnetic order, or give one to a crystal that really has none."], "values": {"band_gap_eV": 4.08, "gap_type": "direct", "least_direct_gap_eV": 4.08, "sizes_of_the_largest_moments_within_atomic_spheres_μB": {"Fe": 4.06}}, "structure": {"cell": {"a": 10.237, "b": 6.389, "c": 7.533}, "sites": [["Fe", "4c", 0.1561, 0.25, 0.0917], ["P", "4c", 0.3395, 0.25, 0.4597], ["O", "4c", 0.2173, 0.25, 0.3414], ["O", "4c", 0.4638, 0.25, 0.3425], ["O", "8d", 0.1619, 0.5592, 0.0842], ["N", "4c", 0.0993, 0.25, 0.814], ["N", "4c", 0.3517, 0.25, 0.9853], ["H", "4c", 0.1763, 0.25, 0.729], ["H", "4c", 0.4172, 0.25, 0.0875], ["H", "8d", 0.0437, 0.1211, 0.7908], ["H", "8d", 0.1353, 0.6212, 0.4081]], "relaxed_in": "r²SCAN+U (U = 2.5 eV on Fe)", "starting_structure": "a calculated one from the Materials Project"}, "ground_state": {"method": "r²SCAN+U", "program": "dft", "energy_above_hull_meV_per_atom": 0, "band_gap_eV": 3.03, "magnetic_order": "antiferromagnetic"}, "run_times": {"this_property": ["HSE06 single point with band energies (112 atoms, 4 k-points, bands at 6 k-points, spin-polarised): 1.9 min on 32 vCPUs (AMD EPYC)."]}}